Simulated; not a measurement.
{"formula": "LaTi2Pt2", "space_group": "I4/mmm", "property": "optical response and colour of a metal", "method": {"name": "r²SCAN", "program": "dft", "known_error": "In our tests on 21 metals, its reflectance near 633 nm missed the measured one by 4 percentage points in the median, but by 19 to 28 in copper, TiN and AuAl₂, and in an earlier test by 38 in VN."}, "notes": ["The spectrum is that of independent particles, without local fields or spin–orbit coupling. The free electrons' damping isn't calculated, but taken as 0.1 eV. The transitions between bands are smeared by 0.1 eV, and their lifetimes, which would smooth peaks and dips, are left out.", "A reflectance is a flat surface's at normal incidence, and the colour is that of its mirror reflection in daylight. They and ε are means over polarisations. The film is free-standing and has that mean ε, and the sunlight is AM1.5G. The sphere is far smaller than the wavelength, and a value for a range is a mean over photon energy.", "r²SCAN misplaces the f levels of La, so the transitions from or to them are unreliable.", "The lowest plasmon is taken as the first energy at which ε₁ rises through zero with an ε₂ under 2, or under 5 if that zero is sharp. The strongest peak of energy loss can lie far higher. Over 8 eV ε₁ often grazes zero, so the plasmon can be many eV wide, and another zero could have counted. Its energy hasn't been tested against measurement."], "structure": {"cell": {"a": 4.411, "c": 10.653}, "sites": [["La", "2a", 0, 0, 0], ["Ti", "4d", 0, 0.5, 0.25], ["Pt", "4e", 0, 0, 0.3723]], "relaxed_in": "r²SCAN", "starting_structure": "a calculated one from the Alexandria database"}, "values": {"unscreened_plasma_energy_of_free_electrons_eV": 4.25, "least_unscreened_plasma_energy_over_polarisations_eV": 3.72, "polarisation_of_plasmon_and_onset": "across c", "lowest_plasmon_eV": 12.39, "interband_onset_eV": null, "reflectance_percent": {"450 nm": 47, "550 nm": 53, "633 nm": 58, "650 nm": 58}, "permittivity_at_633_nm": {"ε1": -4.1, "ε2": 22}, "interband_ε2": {"0.5 eV": 31, "0.75 eV": 28, "1 eV": 29, "1.25 eV": 23, "1.5 eV": 23, "2 eV": 20, "3 eV": 9.3, "5 eV": 13}, "plasmonic_quality_−ε1/ε2_at_633_nm": 0.19, "colour_CIELAB": {"L*": 78, "a*": 2, "b*": 8, "C*": 8}, "sunlight_absorbed_by_an_opaque_piece_percent": 45, "daylight_through_a_10_nm_film_percent": 27, "width_of_hyperbolic_range_eV": 0.0, "absorption_of_a_small_sphere_in_water_um2_per_um3": {"400 to 700 nm": 19, "700 to 1350 nm": 5.7}, "mean_interband_ε2_from_800_to_2500_nm": 27}, "ground_state": {"method": "r²SCAN", "program": "dft", "energy_above_hull_meV_per_atom": 36, "magnetic_order": "none"}, "notes_on_the_results": {"notes": ["The free electrons' plasma energy is 4.25 eV (4.5 across c and 3.7 along c). The plasmon is given for light polarised across c, where the crystal conducts best. That polarisation's ε₁ first rises through zero at 1.30 eV, but with an ε₂ of 20 that is too damped to count as a plasmon. The lowest zero that is sharp, or has little loss, is the plasmon at 12.39 eV.", "Up to 8 eV, the mean ε₂ of the transitions between bands has a local peak of 14 at 4.5 eV. For light polarised across c, the ε₂ of the transitions between bands is already over 1 at 0.3 eV, the lowest energy that is looked at, so no onset is given. A clear window, in which it stays under 1 just above the plasmon, is looked for only where the plasmon lies under 5 eV.", "At 633 nm, depending on the polarisation, it reflects 55% across c and 64% along c, a contrast of 9 points.", "The absorption of a small sphere of it in water has no strong, clear peak between 0.5 and 5 eV, but rises to 43 μm² per μm³ by 5 eV. The sphere's plasmon needs ε₁ near −3.5 and a small ε₂.", "From 0.59 eV to 1.30 eV, ε₁ is negative for one polarisation and positive for another, and that is the widest of several such stretches. But to count as hyperbolic it has to be larger in size than ε₂ in both, and no such range is 0.05 eV wide. Within that stretch it comes nearest at 0.80 eV, where ε is −17 + 30i across c and 18 + 35i along c."]}, "run_times": {"this_property": ["r²SCAN single point with independent-particle optics (5 atoms, 576 k-points, 100 bands, k·p interpolation between the k-points): 59 s on 4 vCPUs (AMD EPYC)."]}}